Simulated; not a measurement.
{"formula": "NdRh3Si2", "space_group": "Imma", "property": "surface energy and work function", "of": {"face": "(1 1 0)", "termination": "half a plane of Rh, with Si at 0.45 Å beneath it as cut"}, "method": {"name": "r²SCAN on a slab", "program": "our DFT code", "known_error": "In our r²SCAN tests, work functions were 0.2 eV too low on average and up to 0.7 (37 faces of 16 crystals), and five elements' mean surface energies within 21% of measurement; compounds' are untested."}, "notes": ["The surface stress is rough: in our test on one face of a metal, it went from 0.8 to 1.9 N/m with the mesh and the thickness.", "The cut leaves half of one plane on each side, and a face that ends in a whole plane can have very different values.", "The cut breaks 17.8 Nd–Rh (3.11 to 3.55 Å), 17.8 Rh–Si (2.41 to 2.46 Å), 8.9 Rh–Rh (2.81 to 3.10 Å), 5.9 Nd–Si (3.22 Å) and 3.0 Nd–Nd (3.60 Å) bonds per nm², for the two new faces together.", "The slab is bare and stoichiometric. A learned potential (PET-OMat) chose its cut and starting positions, from which r²SCAN relaxed it, with its middle held. A reconstruction may have been missed, and no other thickness was tried.", "The remaining notes are on the crystal's structure and ground state.", "Nd is calculated as trivalent, with its 4f electrons held in the core, so their moment and levels are left out. Its PAW file is pslibrary's, regenerated with an added f projector that was set by agreement with VASP."], "caution": "The crystal's structure or ground state is in some doubt; see the notes after the results.", "structure": {"cell": {"a": 7.145, "b": 9.707, "c": 5.584}, "sites": [["Nd", "4e", 0, 0.25, 0.712], ["Rh", "4c", 0.25, 0.25, 0.25], ["Rh", "8f", 0.2834, 0, 0], ["Si", "8h", 0, 0.0778, 0.1979]], "relaxed_in": "r²SCAN", "starting_structure": "a calculated one from the Materials Project", "slab": {"atoms": 48, "thickness_A": 11.5, "surface_cell": {"a": 6.64, "b": 10.32, "gamma": 79.1}}}, "values": {"surface_energy_J_per_m2": 2.0, "work_function_eV": 4.28, "tensile_surface_stress_averaged_over_directions_N_per_m": 1.1, "outer_atoms_move_out_from_slab_middle_A": {"Rh": -0.3}}, "ground_state": {"method": "r²SCAN", "program": "our DFT code", "energy_above_hull_meV_per_atom": 0, "magnetic_order_without_4f_moments": "none"}, "notes_on_the_results": {"notes": ["Another cut of this face gives 2.07 J/m², as the mean of its two sides.", "The remaining notes are on the crystal's structure and ground state.", "Learned potentials relaxed some other structures of this formula and put them higher, and DFT didn't calculate them, so one may still be lower."]}, "run_times": {"this_property": ["The learned potential PET-OMat, first guess at the structure, which DFT may not use (12 atoms): 13 s on 4 vCPUs (AMD EPYC).", "The learned potential PET-OMat, screening and relaxations of candidate slabs, 3 runs (at most 112 atoms): from 45 s (1 face) to 3.0 min (12 faces) on 16 vCPUs, summing to 4.9 min.", "Our DFT code, r²SCAN relaxation in a fixed cell, 5 runs (cell with vacuum): from 53 s (36 atoms, 42 k-points, 6 steps) to 95 s (72 atoms, 16 k-points, 5 steps) on 16 vCPUs, summing to 5.9 min.", "Our DFT code, r²SCAN single point, 10 runs: from 26 s (24 atoms, 540 k-points) to 2.6 min (72 atoms, 36 k-points, cell with vacuum) on 16 vCPUs, summing to 11 min.", "Together these used 5.9 vCPU-hours.", "These runs were for 5 cuts of its faces together."]}}